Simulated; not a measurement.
{"formula": "La3In", "space_group": "Pm-3m", "property": "Bader charges", "method": {"name": "r²SCAN, with Bader's analysis of the density", "program": "our DFT code", "known_error": "In our tests on over 100 crystals, our DFT code's and VASP's mean charges of an element differed by 0.01 e in the median, and by about 0.3 e at most, in perchlorates, where our DFT code's match a calculation with all the electrons."}, "notes": ["A Bader charge is not an oxidation state: in a salt it's usually smaller, and in an alloy it also counts how the atoms share the space.", "Our own script averages the atoms' charges, and gives any maximum of the density on a bond between two like atoms of a non-metal or metalloid to those atoms.", "Electrons between the atoms, as in an electride, count as an atom's unless the density has a maximum there.", "The remaining notes are on the crystal's structure and ground state.", "A real form can lie above another if it is made at high pressure or temperature. DFT can also misrank two forms, as r²SCAN puts rutile above anatase, and hcp Co above bcc."], "caution": "The crystal's structure or ground state is in some doubt; see the notes after the results.", "structure": {"cell": {"a": 5.081}, "sites": [["La", "3c", 0, 0.5, 0.5], ["In", "1a", 0, 0, 0]], "relaxed_in": "r²SCAN", "starting_structure": "a measured one from the Crystallography Open Database"}, "values": {"mean_charges_e": {"La": 0.58, "In": -1.74}, "mean_basin_volumes_Å3": {"La": 30.0, "In": 41.0}}, "ground_state": {"method": "r²SCAN", "program": "our DFT code", "energy_above_hull_meV_per_atom": 6, "magnetic_order": "ferromagnetic", "kind_of_order_is_decided_in_this_method": false}, "notes_on_the_results": {"notes": ["The remaining notes are on the crystal's structure and ground state.", "The crystal lies 6 meV per atom above another structure of this formula, one built by analogy with a form of Pr₃In, in space group P6_3/mmc.", "The magnetic order is undecided, since the lowest states are too close to rank with confidence. DFT often gives a metal weak moments that the real one lacks, so this one's may not be real."]}, "run_times": {"this_property": ["Our DFT code, r²SCAN single point with Bader charges (4 atoms, 2,048 k-points, spin-polarised): 30 s on 4 vCPUs (AMD EPYC)."]}}